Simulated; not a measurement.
{"material": "amorphous Al₀.₆Si₀.₄O₁.₇ on monolayer WS₂", "family": "amorphous insulators on monolayer channels", "design": {"channel": "WS2", "host": "Al", "guest": "Si", "share": 0.4, "nitrogen": 0}, "what": "one periodic stack of amorphous Al₀.₆Si₀.₄O₁.₇ and monolayer WS₂, with two interfaces", "formula": "Al30W12H8O89S24Si20", "method": "A stack is periodic, with one perfect trigonal prismatic sheet of 12 formula units between the two faces of a film of the insulator. The film was melted and quenched alone by the learned potential PET-MAD, with every mass set to 25 u, and four hydrogens on each face, which extra anions balance (two H₂O in an oxide). Restraints kept it within 21 Å, the anions apart, and each hydrogen on an anion near its face. That potential, with D3's dispersion, laid the sheet on the film and set the stack's height. Then r²SCAN+rVV10 relaxed its atoms for up to about eight steps at Γ, and r²SCAN at one other k-point lined up the sheet and the film's middle by the potentials at their atoms. The insulator's edges are medians over 6 cells of the glass alone, which PET-MAD quenched and r²SCAN relaxed. They are from PBE0 with 1/ε∞ of exact exchange, in one snapshot of PET-MAD's zero-point and 300 K vibrations. The sheet is cut from the 2H crystal, as r²SCAN+rVV10 relaxes that. Its edges are the free sheet's in HSE06, each moved as spin–orbit coupling moves r²SCAN's. The code is our DFT code, but for the crystal, the spin–orbit shifts and the glass's ε∞, which are VASP's.", "check_against_measurements": {"summary": "This method failed its check, against 20 barriers for holes by photoemission on MoS₂ and WS₂ of one or more layers. A change of insulator was 1.31 eV off (root mean square), where 0.5 was allowed and predicting no change gives 1.28. The values were 1.0 eV off, and the worst, one each of TiO₂ and ZnO, 2.5 eV. Three changes of channel on silica were 0.95 eV off, against 0.57. Six conduction edges by internal photoemission were from 0.4 eV too low to 1.4 eV too high. These figures are from before hydrogen was tethered to the anions in the melt. The channel's gap, which the barrier for electrons subtracts, is unchecked, as are the density, the permittivity and the bonds.", "properties": {}}, "caveats": ["The barriers rest on the dipoles of the film's faces, which the potential and the assumed amount of hydrogen set, and the standard errors leave that out. The potential feels no long-range field, and nothing keeps a film unpolarised. So a stack's barriers are for the film's middle, between faces whose own can differ by 2 eV. An insulator that is grown on a sheet may meet it quite differently, and its screening of the sheet's gap isn't included.", "A stack has a gap if r²SCAN gives it over 0.3 eV at its one k-point. The others are averaged in, and the mean is unsound if they are the majority.", "By our own rule, a cell is partly crystallised if its cations' strongest Bragg peak is over half a perfect crystal's. Glassy ones have 0.15 to 0.4 of it, and some lie between.", "The hybrid's gaps of these glasses can miss those of real films by about 2 eV either way. Silica's is 9.9 eV against a measured 8.9 (Afanas'ev and Stesmans, 2000).", "The quick quench leaves defects in some films, such as molecules of water, or silicon with under four anions."], "against_photoemission": "This very pair wasn't compared. In the check's Al₂O₃ on monolayer WS₂, the barrier for holes is 0.32 eV above one group's measured value. This design may miss by another amount.", "this_stack": {"electron_barrier_ev": 1.977, "hole_barrier_ev": 4.068, "r2scan_gap_at_one_k_point_ev": 2.398}, "mean_of_all_stacks": {"electron_barrier_ev": 2.012, "hole_barrier_ev": 4.038, "percent_with_a_gap": 100.0}, "partly_crystallised": false, "strongest_bragg_peak_of_the_cations": 0.236, "closest_pair_across_without_hydrogen": {"atoms": "S–O", "angstrom": 2.88}, "hydrogens_on_no_anion": 0, "quench_ps": 13.8, "structure_from_learned_potential": {"lattice_angstrom": [[10.97, 0.0, 0.0], [-5.485, 9.5, 0.0], [0.0, 0.0, 26.643]], "sites_fractional": [["W", 0.122, 0.6164, 0.0521], ["S", 0.7874, 0.2827, 0.9931], ["S", 0.7869, 0.2819, 0.1105], ["W", 0.2868, 0.9479, 0.0514], ["S", 0.9546, 0.6161, 0.9938], ["S", 0.9546, 0.616, 0.1104], ["W", 0.1211, 0.1164, 0.0518], ["S", 0.7872, 0.7822, 0.994], ["S", 0.789, 0.7843, 0.1113], ["W", 0.2887, 0.4488, 0.0529], ["S", 0.954, 0.1157, 0.9931], ["S", 0.9551, 0.117, 0.1106], ["W", 0.4546, 0.7824, 0.0525], ["S", 0.1218, 0.449, 0.9942], ["S", 0.121, 0.4493, 0.1107], ["W", 0.4531, 0.2812, 0.0515], ["S", 0.1209, 0.9493, 0.9931], ["S", 0.1225, 0.9505, 0.1106], ["W", 0.6221, 0.6167, 0.0533], ["S", 0.2881, 0.2835, 0.9932], ["S", 0.2882, 0.2816, 0.1108], ["W", 0.7888, 0.95, 0.0524], ["S", 0.457, 0.6162, 0.9949], ["S", 0.4545, 0.6167, 0.1116], ["W", 0.6208, 0.1159, 0.0516], ["S", 0.2887, 0.7815, 0.9932], ["S", 0.2877, 0.7831, 0.1106], ["W", 0.7874, 0.4483, 0.0519], ["S", 0.4539, 0.1151, 0.9929], ["S", 0.4521, 0.1134, 0.1094], ["W", 0.9547, 0.7836, 0.0523], ["S", 0.6214, 0.4512, 0.9941], ["S", 0.6191, 0.4463, 0.1099], ["W", 0.9538, 0.2817, 0.0519], ["S", 0.6213, 0.9487, 0.9937], ["S", 0.6213, 0.9505, 0.1107], ["O", 0.951, 0.9744, 0.6663], ["O", 0.1351, 0.0452, 0.5121], ["Al", 0.1754, 0.8892, 0.6525], ["Al", 0.373, 0.5136, 0.8414], ["O", 0.5167, 0.5562, 0.6526], ["Al", 0.5047, 0.0795, 0.2317], ["O", 0.0738, 0.1617, 0.4248], ["O", 0.7619, 0.5549, 0.6641], ["O", 0.7575, 0.6587, 0.4938], ["O", 0.3101, 0.8496, 0.6477], ["Si", 0.7721, 0.8143, 0.3402], ["Al", 0.1111, 0.0824, 0.7091], ["Al", 0.733, 0.322, 0.8555], ["O", 0.676, 0.7104, 0.3846], ["Al", 0.226, 0.8221, 0.2681], ["Si", 0.4614, 0.9063, 0.6215], ["O", 0.2719, 0.5798, 0.6585], ["O", 0.7981, 0.0761, 0.6226], ["O", 0.2538, 0.0635, 0.6821], ["O", 0.5011, 0.312, 0.6519], ["O", 0.8976, 0.0201, 0.224], ["Si", 0.2074, 0.5403, 0.3177], ["O", 0.2688, 0.4542, 0.2884], ["O", 0.7115, 0.9105, 0.3097], ["O", 0.7686, 0.3253, 0.3482], ["Al", 0.6034, 0.2892, 0.3305], ["O", 0.3686, 0.2428, 0.4588], ["Al", 0.1546, 0.5643, 0.6054], ["O", 0.2155, 0.6622, 0.2826], ["O", 0.5748, 0.1846, 0.4714], ["O", 0.9042, 0.5102, 0.2783], ["O", 0.3048, 0.9368, 0.5094], ["Si", 0.2846, 0.7582, 0.8049], ["Al", 0.1998, 0.1889, 0.4732], ["Al", 0.8508, 0.877, 0.7977], ["O", 0.1527, 0.6511, 0.8408], ["O", 0.1824, 0.3969, 0.8152], ["O", 0.0991, 0.4615, 0.4387], ["Al", 0.5716, 0.3894, 0.2223], ["O", 0.6178, 0.9993, 0.2454], ["O", 0.2304, 0.7337, 0.7476], ["O", 0.1385, 0.9106, 0.5909], ["O", 0.0886, 0.3974, 0.5836], ["Si", 0.221, 0.7572, 0.506], ["O", 0.8463, 0.212, 0.4704], ["Si", 0.7485, 0.266, 0.494], ["O", 0.2949, 0.5983, 0.3709], ["O", 0.9124, 0.9534, 0.3613], ["O", 0.84, 0.8865, 0.5736], ["O", 0.1384, 0.2906, 0.5053], ["O", 0.6972, 0.908, 0.7887], ["O", 0.9301, 0.198, 0.7775], ["O", 0.5433, 0.6011, 0.8109], ["O", 0.4978, 0.7179, 0.2617], ["Si", 0.0876, 0.3118, 0.7632], ["Al", 0.4499, 0.1429, 0.6839], ["O", 0.4872, 0.9319, 0.5625], ["Al", 0.7224, 0.1786, 0.6149], ["O", 0.6114, 0.4251, 0.4189], ["Al", 0.9093, 0.8197, 0.7068], ["Al", 0.803, 0.0693, 0.2608], ["O", 0.4194, 0.1898, 0.8313], ["O", 0.4216, 0.405, 0.876], ["Al", 0.8386, 0.8339, 0.5139], ["Al", 0.7871, 0.5749, 0.2784], ["O", 0.6169, 0.4258, 0.2913], ["Al", 0.4818, 0.0901, 0.8022], ["O", 0.0516, 0.1437, 0.5922], ["O", 0.5062, 0.1247, 0.7398], ["Si", 0.8672, 0.5119, 0.6341], ["O", 0.8654, 0.243, 0.2727], ["O", 0.7421, 0.5521, 0.2121], ["Al", 0.7826, 0.0842, 0.812], ["O", 0.2296, 0.922, 0.3189], ["Al", 0.4492, 0.3191, 0.5861], ["Al", 0.4945, 0.0732, 0.5308], ["O", 0.6647, 0.431, 0.8268], ["Si", 0.903, 0.0178, 0.6124], ["O", 0.6086, 0.3009, 0.9028], ["O", 0.071, 0.7331, 0.4835], ["O", 0.517, 0.7972, 0.6335], ["Al", 0.5441, 0.7438, 0.7807], ["O", 0.3715, 0.918, 0.82], ["O", 0.6829, 0.1902, 0.5493], ["Si", 0.0461, 0.7561, 0.4233], ["O", 0.4688, 0.8978, 0.3308], ["O", 0.8235, 0.7226, 0.8313], ["Si", 0.5502, 0.8668, 0.2876], ["O", 0.5656, 0.2392, 0.2011], ["O", 0.0353, 0.5635, 0.6533], ["Si", 0.9831, 0.9864, 0.4154], ["O", 0.3483, 0.9256, 0.2229], ["O", 0.4552, 0.4478, 0.2125], ["O", 0.0547, 0.7338, 0.2323], ["Si", 0.2092, 0.6142, 0.4171], ["O", 0.4716, 0.6962, 0.7233], ["Al", 0.6763, 0.5704, 0.7871], ["O", 0.7663, 0.7316, 0.7467], ["O", 0.8717, 0.9297, 0.4608], ["Al", 0.1554, 0.599, 0.7055], ["Si", 0.593, 0.4741, 0.6784], ["O", 0.7941, 0.3443, 0.6384], ["Al", 0.7637, 0.5242, 0.5323], ["O", 0.0013, 0.959, 0.7562], ["Al", 0.0232, 0.2903, 0.4556], ["O", 0.0463, 0.4294, 0.3348], ["O", 0.5803, 0.4551, 0.7369], ["O", 0.3014, 0.7132, 0.465], ["O", 0.3877, 0.139, 0.5628], ["O", 0.6663, 0.1478, 0.8269], ["Al", 0.3996, 0.0126, 0.3374], ["O", 0.5459, 0.0758, 0.6424], ["O", 0.8086, 0.4288, 0.4913], ["O", 0.9101, 0.388, 0.8526], ["O", 0.8886, 0.6628, 0.4052], ["O", 0.8907, 0.5801, 0.5795], ["Al", 0.4108, 0.5402, 0.2511], ["O", 0.2089, 0.6865, 0.5588], ["Si", 0.5079, 0.264, 0.4333], ["Al", 0.7205, 0.6099, 0.425], ["O", 0.4774, 0.1749, 0.3804], ["Si", 0.2277, 0.0055, 0.5461], ["O", 0.8086, 0.7324, 0.2984], ["O", 0.158, 0.2548, 0.7245], ["O", 0.5063, 0.1417, 0.293], ["O", 0.03, 0.7789, 0.6865], ["O", 0.0914, 0.9245, 0.4184], ["O", 0.5974, 0.423, 0.5547], ["Si", 0.8957, 0.3742, 0.3083], ["O", 0.2986, 0.5617, 0.8973], ["Al", 0.0617, 0.4789, 0.8204], ["O", 0.8806, 0.0114, 0.8485], ["Si", 0.5118, 0.3305, 0.8625], ["O", 0.3891, 0.6923, 0.8164], ["O", 0.3071, 0.3435, 0.581], ["O", 0.0709, 0.4526, 0.7486], ["Si", 0.1481, 0.2976, 0.5681], ["Si", 0.4483, 0.6544, 0.6666], ["O", 0.1422, 0.7067, 0.394], ["H", 0.8869, 0.9285, 0.229], ["H", 0.0671, 0.7351, 0.1963], ["H", 0.8077, 0.5539, 0.1878], ["H", 0.0089, 0.6317, 0.2457], ["H", 0.9728, 0.0735, 0.8619], ["H", 0.8251, 0.7121, 0.8671], ["H", 0.2481, 0.4992, 0.9251], ["H", 0.2495, 0.6133, 0.8873]]}, "structure_after_r2scan": {"lattice_angstrom": [[10.97, 0.0, 0.0], [-5.485, 9.5, 0.0], [0.0, 0.0, 26.643]], "sites_fractional": [["W", 0.1011, 0.5965, 0.0515], ["S", 0.7668, 0.2628, 0.9924], ["S", 0.7667, 0.2618, 0.1104], ["W", 0.2664, 0.9286, 0.051], ["S", 0.9331, 0.5961, 0.9929], ["S", 0.934, 0.5961, 0.1103], ["W", 0.1002, 0.0965, 0.0517], ["S", 0.7662, 0.7624, 0.9934], ["S", 0.7686, 0.7652, 0.1116], ["W", 0.268, 0.4294, 0.0526], ["S", 0.9333, 0.0957, 0.9926], ["S", 0.934, 0.0972, 0.1106], ["W", 0.4335, 0.7632, 0.0523], ["S", 0.1012, 0.4292, 0.9933], ["S", 0.0998, 0.4291, 0.1107], ["W", 0.4327, 0.2617, 0.0515], ["S", 0.0992, 0.9293, 0.9926], ["S", 0.101, 0.9298, 0.1106], ["W", 0.6014, 0.5972, 0.0534], ["S", 0.2667, 0.2632, 0.9929], ["S", 0.2667, 0.2617, 0.111], ["W", 0.7673, 0.9301, 0.052], ["S", 0.4371, 0.5971, 0.9947], ["S", 0.4334, 0.5972, 0.1118], ["W", 0.5997, 0.0963, 0.0513], ["S", 0.2677, 0.7622, 0.9925], ["S", 0.2661, 0.763, 0.1107], ["W", 0.7663, 0.4284, 0.0516], ["S", 0.4329, 0.0959, 0.9921], ["S", 0.4314, 0.0937, 0.1097], ["W", 0.9333, 0.7634, 0.0519], ["S", 0.6001, 0.4319, 0.9938], ["S", 0.5989, 0.4271, 0.1102], ["W", 0.9331, 0.2621, 0.0515], ["S", 0.6, 0.9289, 0.9929], ["S", 0.6005, 0.9308, 0.1108], ["O", 0.9567, 0.9799, 0.6663], ["O", 0.1413, 0.0511, 0.5124], ["Al", 0.1798, 0.894, 0.6528], ["Al", 0.3741, 0.5171, 0.841], ["O", 0.5212, 0.5621, 0.6526], ["Al", 0.5137, 0.082, 0.2318], ["O", 0.0787, 0.1659, 0.4247], ["O", 0.7651, 0.5584, 0.6642], ["O", 0.7605, 0.664, 0.494], ["O", 0.3158, 0.8565, 0.6473], ["Si", 0.7781, 0.8167, 0.3399], ["Al", 0.116, 0.0885, 0.7092], ["Al", 0.7351, 0.3261, 0.8552], ["O", 0.6802, 0.7144, 0.3843], ["Al", 0.2342, 0.8245, 0.2696], ["Si", 0.4669, 0.9125, 0.621], ["O", 0.2764, 0.5859, 0.6585], ["O", 0.8044, 0.0829, 0.6236], ["O", 0.2581, 0.0689, 0.6821], ["O", 0.5051, 0.3173, 0.6519], ["O", 0.9157, 0.031, 0.2282], ["Si", 0.2144, 0.5428, 0.319], ["O", 0.2774, 0.4572, 0.2903], ["O", 0.7176, 0.9118, 0.3093], ["O", 0.777, 0.3326, 0.3502], ["Al", 0.6122, 0.293, 0.3304], ["O", 0.3738, 0.2449, 0.4588], ["Al", 0.1598, 0.5701, 0.6051], ["O", 0.2203, 0.6634, 0.2839], ["O", 0.5817, 0.1915, 0.4718], ["O", 0.9116, 0.5136, 0.2788], ["O", 0.3108, 0.9426, 0.5094], ["Si", 0.2856, 0.7637, 0.8046], ["Al", 0.2054, 0.1934, 0.473], ["Al", 0.8546, 0.8838, 0.7981], ["O", 0.1512, 0.6561, 0.8391], ["O", 0.1837, 0.401, 0.8142], ["O", 0.1066, 0.4671, 0.4405], ["Al", 0.5759, 0.3898, 0.222], ["O", 0.6277, 0.0023, 0.2449], ["O", 0.2361, 0.7409, 0.7466], ["O", 0.1448, 0.9162, 0.5911], ["O", 0.0949, 0.4039, 0.5829], ["Si", 0.2266, 0.7632, 0.506], ["O", 0.8517, 0.217, 0.4702], ["Si", 0.7552, 0.2723, 0.4943], ["O", 0.3017, 0.6027, 0.3722], ["O", 0.9179, 0.9562, 0.3612], ["O", 0.8451, 0.8949, 0.5731], ["O", 0.1423, 0.2935, 0.5053], ["O", 0.7003, 0.9134, 0.7885], ["O", 0.9315, 0.2023, 0.7754], ["O", 0.5442, 0.6061, 0.8106], ["O", 0.5025, 0.7197, 0.2609], ["Si", 0.0895, 0.3168, 0.762], ["Al", 0.4537, 0.1478, 0.6834], ["O", 0.494, 0.938, 0.562], ["Al", 0.7281, 0.1847, 0.615], ["O", 0.6173, 0.4305, 0.4198], ["Al", 0.9148, 0.8259, 0.7075], ["Al", 0.8114, 0.0729, 0.2623], ["O", 0.4218, 0.1967, 0.8281], ["O", 0.4232, 0.4088, 0.8751], ["Al", 0.8412, 0.8391, 0.5137], ["Al", 0.7939, 0.577, 0.2776], ["O", 0.6239, 0.4278, 0.2909], ["Al", 0.4849, 0.0944, 0.8015], ["O", 0.0582, 0.1509, 0.593], ["O", 0.5102, 0.1265, 0.7388], ["Si", 0.872, 0.5189, 0.6337], ["O", 0.8692, 0.2454, 0.2749], ["O", 0.7462, 0.5523, 0.2118], ["Al", 0.7859, 0.0906, 0.8112], ["O", 0.2388, 0.9263, 0.32], ["Al", 0.4548, 0.3245, 0.586], ["Al", 0.5008, 0.0796, 0.5308], ["O", 0.6688, 0.4376, 0.8268], ["Si", 0.9091, 0.0246, 0.6127], ["O", 0.6064, 0.2997, 0.9013], ["O", 0.0763, 0.7384, 0.4839], ["O", 0.5216, 0.8024, 0.633], ["Al", 0.5456, 0.7501, 0.7811], ["O", 0.3715, 0.9235, 0.8202], ["O", 0.6899, 0.1953, 0.5492], ["Si", 0.0509, 0.7606, 0.4237], ["O", 0.4767, 0.9002, 0.3303], ["O", 0.8243, 0.7298, 0.8323], ["Si", 0.5571, 0.8693, 0.2867], ["O", 0.5702, 0.2397, 0.2008], ["O", 0.0402, 0.5695, 0.6527], ["Si", 0.9886, 0.9906, 0.4152], ["O", 0.3582, 0.9263, 0.225], ["O", 0.458, 0.4469, 0.2134], ["O", 0.0645, 0.7395, 0.2327], ["Si", 0.2144, 0.6188, 0.4177], ["O", 0.4778, 0.7033, 0.7231], ["Al", 0.679, 0.577, 0.7876], ["O", 0.7717, 0.7371, 0.747], ["O", 0.8768, 0.9344, 0.4605], ["Al", 0.1591, 0.6048, 0.7052], ["Si", 0.5966, 0.4793, 0.6786], ["O", 0.8007, 0.3514, 0.6373], ["Al", 0.7689, 0.5306, 0.5323], ["O", 0.006, 0.9655, 0.7563], ["Al", 0.0285, 0.2944, 0.4554], ["O", 0.0534, 0.432, 0.3364], ["O", 0.5836, 0.461, 0.7371], ["O", 0.3079, 0.7204, 0.465], ["O", 0.3938, 0.1446, 0.563], ["O", 0.6681, 0.1524, 0.826], ["Al", 0.4096, 0.0169, 0.3376], ["O", 0.5512, 0.0822, 0.6417], ["O", 0.8166, 0.4354, 0.4923], ["O", 0.9119, 0.389, 0.8523], ["O", 0.893, 0.668, 0.4061], ["O", 0.8957, 0.5899, 0.5796], ["Al", 0.4164, 0.5417, 0.2515], ["O", 0.2159, 0.6933, 0.5589], ["Si", 0.514, 0.2688, 0.433], ["Al", 0.7244, 0.6149, 0.4251], ["O", 0.4863, 0.1796, 0.3806], ["Si", 0.2338, 0.0112, 0.5463], ["O", 0.816, 0.7341, 0.2989], ["O", 0.1617, 0.2612, 0.7233], ["O", 0.5184, 0.1448, 0.2933], ["O", 0.0344, 0.7837, 0.6868], ["O", 0.0969, 0.9292, 0.4188], ["O", 0.6035, 0.4272, 0.5548], ["Si", 0.903, 0.379, 0.3097], ["O", 0.2949, 0.5602, 0.8965], ["Al", 0.0636, 0.4831, 0.8202], ["O", 0.8833, 0.0197, 0.8481], ["Si", 0.5132, 0.3341, 0.8612], ["O", 0.3897, 0.6974, 0.8164], ["O", 0.3136, 0.35, 0.5803], ["O", 0.0731, 0.4584, 0.7478], ["Si", 0.1541, 0.3035, 0.5679], ["Si", 0.4527, 0.6604, 0.6665], ["O", 0.1455, 0.7091, 0.3944], ["H", 0.9117, 0.9424, 0.2332], ["H", 0.0799, 0.7472, 0.1968], ["H", 0.8107, 0.5604, 0.1858], ["H", 0.0188, 0.6371, 0.2442], ["H", 0.9724, 0.0791, 0.8641], ["H", 0.8268, 0.7198, 0.8681], ["H", 0.2451, 0.4956, 0.9239], ["H", 0.2493, 0.6161, 0.889]]}, "definitions": "The barrier for holes is the channel's valence edge less the insulator's, and that for electrons is the insulator's conduction edge less the channel's. By our own rule, the glass's valence edge passes over one filled level for every 20 anions, which in oxides usually puts it 0.2 to 0.7 eV under the highest, and with nitrogen can put it further. Its conduction edge passes over up to as many empty levels that are spread over fewer than ten atoms.", "run_times": ["r²SCAN and HSE06 on the channel in our DFT code, 2 runs (3 to 12 atoms): 22 to 28 s each on 16 vCPUs (AMD EPYC, Intel Xeon).", "melt, quench and vibrations of the glass with PET-MAD, 6 runs (116 atoms): 2,317 to 2,415 s each on 4 vCPUs (AMD EPYC).", "r²SCAN relaxation of the glass in our DFT code, 6 runs (116 atoms): 118 to 211 s each on 16 vCPUs (AMD EPYC, Intel Xeon).", "levels of the glass in our DFT code, once with HSE06 and twice with dielectric-dependent PBE0, 6 runs (116 atoms): 167 to 314 s each on 16 vCPUs (AMD EPYC, Intel Xeon).", "melt and quench of the film with PET-MAD, 16 runs (147 atoms): 955 to 2,383 s each on 4 vCPUs (AMD EPYC, Intel Xeon).", "relaxation of the sheet on the film with PET-MAD and D3, 16 runs (183 atoms): 334 to 704 s each on 4 vCPUs (AMD EPYC, Intel Xeon).", "r²SCAN+rVV10 relaxation of the stack in our DFT code, 16 runs (183 atoms): 50 to 267 s each on 16 vCPUs (AMD EPYC, Intel Xeon)."]}